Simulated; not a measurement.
{"formula": "Cu3Cr4O12", "space_group": "Im-3", "property": "magnetic ground state among collinear orders", "method": {"name": "r²SCAN+U (U = 1 eV on Cr)", "program": "dft", "known_error": "On oxides and halides with a U in our tests, it told rightly whether a magnet has a net moment or is an antiferromagnet in 158 of 184, missed measured ordered moments by 0.3 μB on average, and gave an order to 10 of 11 that really have none. Its competing phases and elements may have used any of our builds. Put on one zero, their energies agreed within 0.13 meV per atom in nine of ten, but about one magnetic run in fifty ended in another state."}, "notes": ["The moments are spins alone, and a site's is that within a sphere whose radius is about 0.4 of its atom's shortest bond.", "r²SCAN binds monovalent Cu in oxides too weakly against divalent Cu and the metal, by about 0.1 eV for each Cu atom in our test against measurement. So it makes Cu₂O unstable against CuO and Cu, though the real one is stable."], "caution": "Some of these results are doubtful; see the notes after them.", "structure": {"cell": {"a": 7.148}, "sites": [["Cu", "6b", 0, 0.5, 0.5], ["Cr", "8c", 0.25, 0.25, 0.25], ["O", "24g", 0, 0.1785, 0.3144]], "relaxed_in": "r²SCAN+U (U = 1 eV on Cr)", "starting_structure": "a calculated one from the Alexandria database"}, "values": {"magnetic_order": "antiferromagnetic", "kind_of_order_is_decided_in_this_method": true, "net_moment_μB_per_formula_unit": 0.0, "site_moments_μB": {"Cr": [1.88, -1.88], "O": [0.13, -0.13, 0.0]}, "list_of_orders": [{"order": "the ground state's order (spins opposed in 1/3 of the Cr–Cr pairs at 3.58 Å and 2/3 at 5.06 Å)", "energy_meV_per_magnetic_atom": -11.7}, {"order": "spins opposed in 1/3 of the Cr–Cr pairs at 3.58 Å and half at 5.06 Å", "energy_meV_per_magnetic_atom": -0.4}, {"order": "parallel spins", "energy_meV_per_magnetic_atom": 0}, {"order": "spins opposed in half of the Cr–Cr pairs at 3.58 Å and half at 5.06 Å", "energy_meV_per_magnetic_atom": 4.8}, {"order": "spins opposed in all of the Cr–Cr pairs at 3.58 Å and none at 5.06 Å", "energy_meV_per_magnetic_atom": 28}]}, "ground_state": {"method": "r²SCAN+U", "program": "dft", "energy_above_hull_meV_per_atom": 46}, "notes_on_the_results": {"notes": ["By their coarse meshes of k-points, the list's energies can be several meV off.", "Spins are opposed in 1/3 of the Cr–Cr pairs at 3.57 Å and in 2/3 at 5.05 Å. The spins form alternating (100) layers, 3.6 Å apart.", "This is the lowest state found from 16 collinear starts. The list's distances and energies, per Cr, are from rougher runs with fewer k-points, on the structure relaxed from parallel spins. With the two compared states relaxed and with the full k-points, this state lies 22 meV per Cr below parallel spins. The list leaves out further states, from +10.9 up.", "In its magnetic order, a distortion strains the crystal by up to 0.9% and shifts atoms by up to 0.01 Å, which is averaged out in the structure that is given.", "The electrons with a U may settle in several states, and this is the lowest that a search found in this cell.", "The crystal comes out as a metal with its U, which suits insulators: a U favours moments, and an order of charges or orbitals that would open a gap can be missed."]}}